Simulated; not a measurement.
{"formula": "Nd2(HPO3)3·H2O", "space_group": "P2_1/c", "property": "orbital make-up of the electronic states", "method": {"name": "r²SCAN, with Löwdin's projections of the states", "program": "our DFT code", "known_error": "In our tests on 61 crystals, our DFT code and VASP agreed within 0.05 eV on a centre and 1 point on a share nine times in ten, but another choice of orbitals often changes a share by 10 to 60% of itself, and typically moves a centre by 0.1 eV, or by 0.3 for an early metal's d and 0.7 for a metal's p."}, "notes": ["Our DFT code projects the states on free atoms' orbitals, made orthogonal by Löwdin's method, and our own script averages over energy, so counts and shares are approximate.", "A shell's centre is the mean energy of the middle 80% of its filled states, over all its element's atoms, and its marks are the means around their 10% and 90% points. Its count includes its share of the bonds, so a formally empty shell has one too.", "What a shell has below the lowest energy that is counted, as in the 2s bands of N, O and F, is left out, so its count can be short.", "Energies are from the valence-band top, and states are counted down to −12 eV. A shell may have gaps between its marks, so its centre is a mean and needn't be a level. Weight in a distant band can pull a mark far out, and the centre too.", "The shares of the highest filled and the lowest empty state are means over any states that are degenerate with them. Those within 0.3 eV can differ, since a flatter band nearby can outweigh that state.", "The rest of the states lies in shells that aren't named, such as most elements' outer s, or in no orbital, as between the atoms. Most metals' empty p shells aren't projected on, so their neighbours' counts and shares take in part of that weight.", "The d shell of Nd is wide enough to take in part of the neighbours' states, so its weight in the filled states can be too high.", "The remaining notes are on the crystal's structure and ground state.", "Nd is calculated as trivalent, with its 4f electrons held in the core, so their moment and levels are left out. Its PAW file is pslibrary's, regenerated with an added f projector that was set by agreement with VASP.", "The gap in r²SCAN is usually too narrow, but the 4f levels that are left out, above all Pr's and Tb's, can really lie inside a wide gap, and make the real one narrower still."], "structure": {"cell": {"a": 9.567, "b": 8.002, "c": 13.512, "beta": 113.47}, "sites": [["Nd", "4e", 0.0906, 0.212, 0.4623], ["Nd", "4e", 0.3162, 0.0799, 0.2675], ["H", "4e", 0.1461, 0.7441, 0.3335], ["H", "4e", 0.2787, 0.0726, 0.8307], ["H", "4e", 0.3055, 0.7291, 0.5207], ["H", "4e", 0.3614, 0.0319, 0.7517], ["H", "4e", 0.4981, 0.1079, 0.0208], ["P", "4e", 0.045, 0.6154, 0.3288], ["P", "4e", 0.2681, 0.6956, 0.1003], ["P", "4e", 0.4448, 0.2498, 0.0547], ["O", "4e", 0.0573, 0.17, 0.1142], ["O", "4e", 0.0614, 0.0876, 0.2903], ["O", "4e", 0.1395, 0.0381, 0.8805], ["O", "4e", 0.1438, 0.5634, 0.045], ["O", "4e", 0.1919, 0.6707, 0.6437], ["O", "4e", 0.3352, 0.1898, 0.1058], ["O", "4e", 0.3456, 0.118, 0.7979], ["O", "4e", 0.3424, 0.1543, 0.4528], ["O", "4e", 0.4129, 0.6184, 0.1815], ["O", "4e", 0.4171, 0.6584, 0.8696]], "relaxed_in": "r²SCAN", "starting_structure": "a measured one from the Crystallography Open Database"}, "values": {"filled_shells": {"Nd 5d": {"electrons_per_atom": 1.1, "centre_eV": -3.03, "lower_mark_eV": -5.8, "upper_mark_eV": -0.9}, "H 1s": {"electrons_per_atom": 0.8, "centre_eV": -4.24, "lower_mark_eV": -7.8, "upper_mark_eV": -0.6}, "P 3p": {"electrons_per_atom": 1.4, "centre_eV": -4.84, "lower_mark_eV": -7.0, "upper_mark_eV": -3.0}, "O 2p": {"electrons_per_atom": 5.0, "centre_eV": -2.33, "lower_mark_eV": -5.6, "upper_mark_eV": -0.5}}, "shares_within_0.3_eV_of_the_valence_band_top_percent": {"O 2p": 90, "H 1s": 5, "Nd 5d": 1, "P 3p": 1, "the rest": 3}, "shares_within_0.3_eV_of_the_conduction_band_bottom_percent": {"Nd 5d": 80, "O 2p": 6, "P 3p": 5, "H 1s": 1, "the rest": 8}, "shares_of_the_highest_filled_state_percent": {"O 2p": 95, "Nd 5d": 1, "H 1s": 1, "P 3p": 1, "the rest": 2}, "shares_of_the_lowest_empty_state_percent": {"Nd 5d": 76, "P 3p": 7, "O 2p": 5, "H 1s": 1, "the rest": 10}}, "ground_state": {"method": "r²SCAN", "program": "our DFT code", "energy_above_hull_meV_per_atom": 27, "magnetic_order_without_4f_moments": "none"}, "run_times": {"this_property": ["Our DFT code, r²SCAN single point with density of states (80 atoms, 3×3×3 k-mesh, 210-point k-mesh for the density of states): 5.0 min on 16 vCPUs (AMD EPYC)."]}}